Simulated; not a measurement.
{"formula": "Mn4CoRu", "space_group": "Cmmm", "property": "plasma frequency and Fermi velocity", "method": {"name": "r²SCAN", "program": "The DFT code and BoltzTraP2 26.3.1", "known_error": "In our tests on 28 metals, its plasma frequencies missed the measured ones by 13% in the median and were mostly too high, most of all in the magnets Fe and FeSn, at 1.7 and 2.6 times the measured."}, "notes": ["BoltzTraP2 interpolated the bands from 686 irreducible k-points. The sums over the Fermi surface are at 300 K, without spin–orbit coupling. The plasma frequency is Drude's, unscreened. All electrons are taken to have one mean free path λ, which isn't calculated. Correlations that make electrons heavier are left out.", "These are the figures of the magnetic order that is given, and can change much with that order.", "The remaining notes are on the crystal's structure and ground state.", "r²SCAN puts the magnetic metals Cr, Fe and Co too low in energy beside many of their compounds, so one that has been made can seem unstable, most of all where that element is among its competing phases.", "r²SCAN can give a metal moments that are too large, or that the real one lacks, and can choose the wrong order.", "r²SCAN's large moments on Mn made several metals' volumes over 5% too large in our tests."], "caution": "The crystal's structure or ground state is in some doubt; see the notes after the results.", "structure": {"cell": {"a": 3.842, "b": 11.18, "c": 3.688}, "sites": [["Mn", "4i", 0, 0.3387, 0], ["Mn", "4j", 0, 0.1588, 0.5], ["Co", "2a", 0, 0, 0], ["Ru", "2c", 0.5, 0, 0.5]], "relaxed_in": "r²SCAN", "starting_structure": "a calculated one from the Alexandria database"}, "values": {"plasma_frequency_eV": 3.95, "rms_fermi_velocity_1e5_m_per_s": 3.89, "resistivity_times_mean_free_path_1e-16_ohm_m2": 13.1, "lowest_plasma_frequency_eV": 2.85, "highest_plasma_frequency_eV": 4.71, "resistivity_times_mean_free_path_along_best_axis_1e-16_ohm_m2": 9.77, "resistivity_times_mean_free_path_along_worst_axis_1e-16_ohm_m2": 22.7, "spin_polarisation_of_current_percent": -8}, "ground_state": {"method": "r²SCAN", "program": "dft", "energy_above_hull_meV_per_atom": 80, "magnetic_order": "ferrimagnetic"}, "notes_on_the_results": {"notes": ["The plasma frequency is 4.71 eV along a, 4.06 along c and 2.85 along b, with a root mean square of 3.95.", "The resistivity times λ is 9.77 × 10⁻¹⁶ Ω m² along a, 12.2 along c and 22.7 along b, with a harmonic mean of 13.1.", "The mean plasma frequency is 2.68 eV for the majority spin and 2.90 eV for the minority spin, which add in squares. In these sums the two spins have 0.22 and 0.30 states per eV and atom, with root-mean-square velocities of 4.07 and 3.76 × 10⁵ m/s. With one relaxation time, the current's spin polarisation is 8%, in favour of the minority spin.", "The remaining notes are on the crystal's structure and ground state.", "The crystal's relaxation moved far from the starting structure.", "The crystal's relaxation began in space group P2/m with 6 atoms in the primitive cell, and ended within 0.03 Å of the higher symmetry of space group Cmmm."]}, "run_times": {"this_property": ["r²SCAN single point with band energies, 3 runs (6 atoms, 1,078 k-points, spin-polarised): from 14 s (bands at 686 k-points) to 18 s (bands at 320 k-points) on 16 vCPUs (AMD EPYC), summing to 47 s.", "BoltzTraP2, band interpolation and Boltzmann transport, 2 runs (6 atoms, 13 bands): 7 s (276 irreducible k-points) and 9 s (686 irreducible k-points) on 4 vCPUs (Intel Xeon).", "Together these used 14 vCPU-minutes."]}}